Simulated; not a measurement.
{"formula": "C16H12CuN4O4", "space_group": "C2/c", "property": "effective masses", "method": {"name": "r²SCAN+rVV10 without spin–orbit coupling or phonons, as the bare bands' conductivity masses, averaged over each edge's carriers at 300 K", "program": "The DFT code and BoltzTraP2 26.3.1"}, "notes": ["A carrier's mass is the harmonic mean over directions.", "The distance to the next band is the least at one k-point, among the states within 0.1 eV of the edge.", "A density-of-states mass is that of one band with both spins which would hold as many carriers.", "The moments are held in their order, which a real crystal may have lost at 300 K. Another order, even of nearly the same energy, can halve or double a heavy mass.", "Values are capped at 50 mₑ. A heavier mass is only rough, and the interpolation's noise can make it far too light.", "Coordinates of k are in the reciprocal axes of the conventional cell.", "The remaining notes are on the crystal's structure and ground state.", "r²SCAN binds monovalent Cu in oxides too weakly against divalent Cu and the metal, by about 0.1 eV for each Cu atom in our test against measurement. So it makes Cu₂O unstable against CuO and Cu, though the real one is stable.", "Without a U, the gap in r²SCAN+rVV10 of a compound with moments on an open d shell can be several times too narrow.", "r²SCAN+rVV10 can choose the wrong magnetic order, or give one to a crystal that really has none."], "caution": "Some of these results are doubtful; see the notes after them.", "structure": {"cell": {"a": 15.781, "b": 11.217, "c": 8.209, "beta": 94.31}, "sites": [["Cu", "4e", 0, 0.166, 0.25], ["C", "8f", 0.0406, 0.0247, 0.9629], ["C", "8f", 0.0574, 0.3595, 0.473], ["C", "8f", 0.1133, 0.4401, 0.5537], ["C", "8f", 0.1612, 0.2931, 0.3184], ["C", "8f", 0.1971, 0.4488, 0.5134], ["C", "8f", 0.2004, 0.1491, 0.684], ["C", "8f", 0.2229, 0.3732, 0.392], ["C", "8f", 0.2177, 0.2382, 0.7953], ["O", "8f", 0.0718, 0.0366, 0.3536], ["O", "8f", 0.0697, 0.1215, 0.0173], ["N", "8f", 0.0801, 0.2865, 0.3545], ["N", "8f", 0.1988, 0.2264, 0.2063], ["H", "8f", 0.0077, 0.3512, -0.0049], ["H", "8f", 0.0904, 0.4944, 0.6503], ["H", "8f", 0.1405, 0.1039, 0.663], ["H", "8f", 0.167, 0.1671, 0.1297], ["H", "8f", 0.1763, 0.2805, 0.8765], ["H", "8f", 0.2415, 0.5098, 0.5774]], "relaxed_in": "r²SCAN+rVV10", "starting_structure": "a measured one from the Crystallography Open Database"}, "values": {"electron_mass_mₑ": 14, "electron_masses_by_direction_mₑ": {"along c": 5.2, "normal to the bc plane": "over 50", "along b": "over 50"}, "electron_density_of_states_mass_mₑ": 6.1, "effective_density_of_conduction_states_at_300_K_per_cm3": 3.8e+20, "conduction_bottom_at": "zone-boundary point k = (1, 0, 0)", "distance_to_the_next_conduction_band_of_its_spin_eV": 0.0, "distance_to_the_conduction_bottom_of_the_other_spin_eV": 1.24, "hole_mass_mₑ": 3.9, "hole_masses_by_direction_mₑ": {"along c": 1.3, "along b": "over 50", "normal to the bc plane": "over 50"}, "hole_density_of_states_mass_mₑ": 5.1, "effective_density_of_valence_states_at_300_K_per_cm3": 2.9e+20, "valence_top_at": "Γ", "distance_to_the_next_valence_band_of_its_spin_eV": 0.42, "distance_to_the_valence_top_of_the_other_spin_eV": 0.44}, "ground_state": {"method": "r²SCAN+rVV10", "program": "dft", "energy_above_hull_meV_per_atom": 217, "magnetic_order": "ferromagnetic", "kind_of_order_is_decided_in_this_method": false}, "notes_on_the_results": {"notes": ["Electrons, whose edge lies at the zone-boundary point k = (1, 0, 0): 5.19 mₑ along c, 70 normal to the bc plane and 100 along b, with a harmonic mean of 13.8. Their density-of-states mass, that of one band with both spins which would hold as many carriers as all their valleys do, is 6.08 mₑ. At the edge's own wavevector, the next band of its spin lies 0.14 eV higher. Among the states within 0.1 eV of the edge, that vertical distance falls to zero. The other spin's edge lies about 1.24 eV higher.", "The valence band comes within 0.02 eV of its top at the zone-boundary point k = (1, 0, 0) too.", "Holes, whose edge lies at Γ: 1.31 mₑ along c, 12000 along b and 18000 normal to the bc plane, with a harmonic mean of 3.94. Their band comes within 0.02 eV of that edge at the zone-boundary point k = (1, 0, 0), where the gap counts as direct. Their density-of-states mass, that of one band with both spins which would hold as many carriers as all their valleys do, is 5.06 mₑ. At the edge's own wavevector, the next band of its spin lies 0.61 eV lower. Among the states within 0.1 eV of the edge, that vertical distance falls to about 0.42 eV. The other spin's edge lies about 0.44 eV lower.", "HSE06 puts a band edge in another valley, so the masses may differ from these.", "HSE06 puts the valence top in the other spin, so the holes' masses may differ from these.", "The gap of these bands, 1.21 eV, is well under HSE06's, 3.50, but HSE06 can overstate the gaps of such compounds, so either may be the nearer.", "The remaining notes are on the crystal's structure and ground state.", "Its volume ends 6% smaller than in the measured structure from which it began. The calculation leaves out thermal and zero-point expansion.", "The magnetic order is undecided, since the lowest states are too close to rank with confidence."], "on_the_method": {"known_error": "We have no test on magnets or on bands as narrow as its electrons' and holes', whose masses depend strongly on the functional, and whose real carriers often hop as small polarons."}}, "run_times": {"this_property": ["r²SCAN+rVV10 single point with band energies, 6 runs (74 atoms, 60 k-points, spin-polarised): from 29 s (bands at 2 k-points) to 4.3 min (bands at 320 k-points) on 16 vCPUs (AMD EPYC), summing to 14 min.", "BoltzTraP2, band interpolation and Boltzmann transport (74 atoms, 6 bands, 450 irreducible k-points): 3 s on 4 vCPUs (AMD EPYC).", "Together these used 3.7 vCPU-hours."]}}